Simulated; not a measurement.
{"formula": "Sr2Pt4InSn3", "space_group": "P-4m2", "property": "optical response and colour of a metal", "method": {"name": "r²SCAN", "program": "dft", "known_error": "In our tests on 21 metals, its reflectance near 633 nm missed the measured one by 4 percentage points in the median, but by 19 to 28 in copper, TiN and AuAl₂, and in an earlier test by 38 in VN."}, "notes": ["The spectrum is that of independent particles, without local fields or spin–orbit coupling. The free electrons' damping isn't calculated, but taken as 0.1 eV. The transitions between bands are smeared by 0.1 eV, and their lifetimes, which would smooth peaks and dips, are left out.", "A reflectance is a flat surface's at normal incidence, and the colour is that of its mirror reflection in daylight. They and ε are means over polarisations. The film is free-standing and has that mean ε, and the sunlight is AM1.5G. The sphere is far smaller than the wavelength, and a value for a range is a mean over photon energy. The dip is the lowest clear local minimum from 390 to 750 nm, and its place is only rough.", "The lowest plasmon is taken as the first energy at which ε₁ rises through zero with an ε₂ under 2, or under 5 if that zero is sharp. The strongest peak of energy loss can lie far higher. Over 8 eV ε₁ often grazes zero, so the plasmon can be many eV wide, and another zero could have counted. Its energy hasn't been tested against measurement."], "values": {"unscreened_plasma_energy_of_free_electrons_eV": 4.57, "least_unscreened_plasma_energy_over_polarisations_eV": 3.36, "polarisation_of_plasmon_and_onset": "across c", "lowest_plasmon_eV": 12.13, "interband_onset_eV": null, "reflectance_percent": {"450 nm": 51, "550 nm": 65, "633 nm": 59, "650 nm": 59}, "permittivity_at_633_nm": {"ε1": -5.2, "ε2": 14}, "dip_in_reflectance": {"wavelength_nm": 650, "reflectance_percent": 59}, "interband_ε2": {"0.5 eV": 74, "0.75 eV": 48, "1 eV": 34, "1.25 eV": 22, "1.5 eV": 17, "2 eV": 15, "3 eV": 6.1, "5 eV": 6.0}, "plasmonic_quality_−ε1/ε2_at_633_nm": 0.36, "colour_CIELAB": {"L*": 83, "a*": -6, "b*": 11, "C*": 12}, "sunlight_absorbed_by_an_opaque_piece_percent": 35, "daylight_through_a_10_nm_film_percent": 33, "width_of_hyperbolic_range_eV": 0.0, "absorption_of_a_small_sphere_in_water_um2_per_um3": {"400 to 700 nm": 30, "700 to 1350 nm": 5.8}, "mean_interband_ε2_from_800_to_2500_nm": 36}, "structure": {"cell": {"a": 4.648, "c": 10.736}, "sites": [["Sr", "2g", 0, 0.5, 0.2431], ["Pt", "1a", 0, 0, 0], ["Pt", "1b", 0.5, 0.5, 0], ["Pt", "2g", 0, 0.5, 0.6312], ["In", "1c", 0.5, 0.5, 0.5], ["Sn", "1d", 0, 0, 0.5], ["Sn", "2g", 0, 0.5, 0.8766]], "relaxed_in": "r²SCAN", "starting_structure": "a calculated one from the Alexandria database"}, "ground_state": {"method": "r²SCAN", "program": "dft", "energy_above_hull_meV_per_atom": 7, "magnetic_order": "none"}, "notes_on_the_results": {"notes": ["The free electrons' plasma energy is 4.57 eV (5.1 across c and 3.4 along c). The plasmon is given for light polarised across c, where the crystal conducts best. That polarisation's ε₁ first rises through zero at 4.02 eV, but with an ε₂ of 5.3 that is too damped to count as a plasmon. The lowest zero that is sharp, or has little loss, is the plasmon at 12.13 eV.", "Up to 8 eV, the mean ε₂ of the transitions between bands has a local peak of 6.4 at 5.4 eV. For light polarised across c, the ε₂ of the transitions between bands is already over 1 at 0.3 eV, the lowest energy that is looked at, so no onset is given. A clear window, in which it stays under 1 just above the plasmon, is looked for only where the plasmon lies under 5 eV.", "At 633 nm, by axis, ε is −1.1 + 16i across c and −13 + 11i along c. Depending on the polarisation, it reflects 52% across c and 73% along c, a contrast of 22 points by the unrounded values.", "Between 0.5 and 5 eV, a small sphere of it in water absorbs with its most prominent peak at 2.77 eV, where its cross-section for each volume is 52 μm² per μm³ and ε is −2.6 + 3.5i for the polarisation that absorbs most. The sphere's plasmon needs ε₁ near −3.5 and a small ε₂.", "From 3.07 eV to 4.02 eV, ε₁ is negative for one polarisation and positive for another, and that is the widest of several such stretches. But to count as hyperbolic it has to be larger in size than ε₂ in both, and no such range is 0.05 eV wide. Within that stretch it comes nearest at 3.50 eV, where ε is −1.4 + 5.7i across c and 1.1 + 4.5i along c."]}, "run_times": {"this_property": ["r²SCAN single point with independent-particle optics (10 atoms, 256 k-points, 128-point k-mesh for the optics, 174 bands, k·p interpolation between the k-points): 2.6 min on 4 vCPUs (AMD EPYC)."]}}